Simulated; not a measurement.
{"formula": "LiSrAs", "space_group": "Pnma", "property": "orbital make-up of the electronic states", "method": {"name": "r²SCAN, with Löwdin's projections of the states", "program": "our DFT code", "known_error": "In our tests on 61 crystals, our DFT code and VASP agreed within 0.05 eV on a centre and 1 point on a share nine times in ten, but another choice of orbitals often changes a share by 10 to 60% of itself, and typically moves a centre by 0.1 eV, or by 0.3 for an early metal's d and 0.7 for a metal's p."}, "notes": ["Our DFT code projects the states on free atoms' orbitals, made orthogonal by Löwdin's method, and our own script averages over energy, so counts and shares are approximate.", "A shell's centre is the mean energy of the middle 80% of its filled states, over all its element's atoms, and its marks are the means around their 10% and 90% points. Its count includes its share of the bonds, so a formally empty shell has one too.", "Energies are from the valence-band top, and states are counted down to −17 eV. A shell may have gaps between its marks, so its centre is a mean and needn't be a level. Weight in a distant band can pull a mark far out, and the centre too.", "The shares of the highest filled and the lowest empty state are means over any states that are degenerate with them. Those within 0.3 eV can differ, since a flatter band nearby can outweigh that state.", "The rest of the states lies in shells that aren't named, such as most elements' outer s, or in no orbital, as between the atoms. Most metals' empty p shells aren't projected on, so their neighbours' counts and shares take in part of that weight.", "The empty d shell of Sr is projected on for the shares, and not for the counts.", "The d shell of Sr is wide enough to take in part of the neighbours' states, so its weight in the filled states can be too high.", "The remaining notes are on the crystal's structure and ground state.", "The gap in r²SCAN is typically 20 to 30% too narrow, by our tests."], "values": {"filled_shells": {"As 4s": {"electrons_per_atom": 1.7, "centre_eV": -9.6, "lower_mark_eV": -9.8, "upper_mark_eV": -9.2}, "As 4p": {"electrons_per_atom": 4.9, "centre_eV": -1.55, "lower_mark_eV": -2.6, "upper_mark_eV": -0.8}}, "shares_within_0.3_eV_of_the_valence_band_top_percent": {"As 4p": 87, "Sr 4d": 10, "the rest": 3}, "shares_within_0.3_eV_of_the_conduction_band_bottom_percent": {"Sr 4d": 82, "As 4p": 3, "As 4s": 1, "the rest": 14}, "shares_of_the_highest_filled_state_percent": {"As 4p": 92, "Sr 4d": 5, "As 4s": 1, "the rest": 2}, "shares_of_the_lowest_empty_state_percent": {"Sr 4d": 83, "As 4p": 1, "the rest": 15}}, "structure": {"cell": {"a": 7.632, "b": 4.512, "c": 8.086}, "sites": [["Li", "4c", 0.1533, 0.25, 0.0702], ["Sr", "4c", 0.0078, 0.25, 0.7036], ["As", "4c", 0.2764, 0.25, 0.4048]], "relaxed_in": "r²SCAN", "starting_structure": "a measured one from the Crystallography Open Database"}, "ground_state": {"method": "r²SCAN", "program": "our DFT code", "energy_above_hull_meV_per_atom": 0, "magnetic_order": "none"}, "run_times": {"this_property": ["Our DFT code, r²SCAN single point with density of states, 2 runs (12 atoms, 72 k-points, 672-point k-mesh for the density of states): 19 to 20 s each on 16 vCPUs (AMD EPYC).", "Of these, the runs added for the analysis of the shells (methods run: r²SCAN) used 5.1 vCPU-minutes.", "Of these, the runs added for the analysis of the band edges (methods run: r²SCAN) used 5.3 vCPU-minutes.", "A calculation may also rest on runs that weren't added for it."]}}